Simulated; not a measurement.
{"material": "amorphous Tb₀.₈La₀.₂O₁.₅ on GaN", "family": "amorphous insulators on GaN and silicon carbide", "design": {"channel": "GaN", "host": "Tb", "guest": "La", "share": 0.2, "nitrogen": 0}, "what": "one periodic stack of amorphous Tb₀.₈La₀.₂O₁.₅ and GaN(0001), with two interfaces", "formula": "Ga120La8Tb32H18N120O69", "method": "Quenched from the melt with the learned potential PET-MAD, and partly relaxed in r²SCAN (our DFT code) with the channel's inner planes held. The barriers use this stack's line-up, HSE06 edges for the channel, and dielectric-dependent PBE0 edges for the vibrating glass. The channel is two mirrored halves, whose backs are capped with hydrogen and face each other across a gap.", "check_against_measurements": {"summary": "Barriers for holes were compared with 18 photoemission values from three groups, mostly of simple oxides on GaN. A change of insulator within one group's values was 0.63 eV off, against 1.03 eV for predicting no change, but among the metal oxides alone it was hardly better than predicting no change. Barriers for electrons failed the same check (1.6 eV off, no better than no change), and oxynitrides, the interface's own dipole and the other properties are unchecked.", "properties": {"barrier for holes": {"bar": "missed, with an error in a change of 0.63 eV, where 0.5 was allowed and predicting no change gives 1.03", "least_change_taken_as_resolved": "0.65 eV"}}, "failed": {"barrier for electrons": "an error in a change of 1.63 eV, against a bar of 0.50 and 1.60 for predicting no change"}}, "known_limit": "Against 12 measured cases on GaN and SiC, ten of this method's conduction edges were within about 0.8 eV, as often high as low. MgO's was about 3 eV too low, and that of an oxide of Al and Ti 1.5 eV too high. So a change in the barrier for electrons between insulators was no better than predicting none. Where our DFT code holds a lanthanide's 4f shell in the core, it uses pslibrary's PAW files with an added f projector. That projector was set by agreement with VASP, so a repeat in VASP isn't wholly independent.", "caveats": ["The learned potential treated Tb as Y. DFT has Tb with its 4f shell in the core, so the edges leave out any 4f levels.", "By our own rule, a cell is partly crystallised if its cations' strongest Bragg peak is over half a perfect crystal's. Glassy ones have 0.15 to 0.4 of it, and some lie between.", "The hybrid's gaps of these glasses can miss those of real films by about 2 eV either way. Silica's is 9.9 eV against a measured 8.9 (Afanas'ev and Stesmans, 2000), and MgO's barriers on GaN are 2.3 eV for holes and 0.1 for electrons, against a measured 1.2 and 2.8 (Supardan and colleagues, 2019)."], "quench_ps": 13.8, "partly_crystallised": false, "strongest_bragg_peak_of_the_cations": 0.422, "barriers_ev": {"electrons": 1.448, "holes": 0.728}, "r2scan_gap_at_one_k_point_ev": 2.377, "largest_force_left_ev_angstrom": 0.23, "structure_from_learned_potential": {"lattice_angstrom": [[9.567, 5.524, 0.0], [-9.567, 5.524, 0.0], [0.0, 0.0, 46.919]], "sites_fractional": [["Ga", 0.0036, 0.4956, 0.5975], ["Ga", 0.1689, 0.8336, 0.5987], ["Ga", 0.0116, 0.0017, 0.5998], ["Ga", 0.1681, 0.3305, 0.5977], ["Ga", 0.3367, 0.6659, 0.591], ["Ga", 0.3377, 0.1697, 0.5988], ["Ga", 0.5061, 0.505, 0.599], ["Ga", 0.6788, 0.8338, 0.6013], ["Ga", 0.4955, 0.998, 0.6001], ["Ga", 0.6698, 0.3326, 0.5911], ["Ga", 0.8347, 0.6605, 0.5997], ["Ga", 0.8389, 0.1623, 0.6028], ["N", 0.1692, 0.6661, 0.5839], ["N", 0.3342, 0.0007, 0.5844], ["N", 0.1732, 0.1687, 0.5837], ["N", 0.3365, 0.4989, 0.5837], ["N", 0.5075, 0.8348, 0.5863], ["N", 0.5048, 0.3373, 0.584], ["N", 0.6726, 0.6684, 0.5848], ["N", 0.8401, 0.0007, 0.586], ["N", 0.6694, 0.1625, 0.5867], ["N", 0.8382, 0.4978, 0.5834], ["N", 0.0001, 0.8285, 0.5851], ["N", 0.9986, 0.327, 0.5847], ["Ga", 0.1656, 0.667, 0.5419], ["Ga", 0.3331, 0.0002, 0.543], ["Ga", 0.1669, 0.1661, 0.5428], ["Ga", 0.3335, 0.4979, 0.5419], ["Ga", 0.5035, 0.8354, 0.5429], ["Ga", 0.4987, 0.3336, 0.5421], ["Ga", 0.6679, 0.6675, 0.5434], ["Ga", 0.835, 0.0005, 0.5441], ["Ga", 0.6679, 0.1643, 0.543], ["Ga", 0.8353, 0.5018, 0.5418], ["Ga", 0.9996, 0.8331, 0.5435], ["Ga", 0.999, 0.3314, 0.5432], ["N", 0.0, 0.5, 0.529], ["N", 0.1667, 0.8333, 0.529], ["N", 0.0, 0.0, 0.529], ["N", 0.1667, 0.3333, 0.529], ["N", 0.3333, 0.6667, 0.529], ["N", 0.3333, 0.1667, 0.529], ["N", 0.5, 0.5, 0.529], ["N", 0.6667, 0.8333, 0.529], ["N", 0.5, 0.0, 0.529], ["N", 0.6667, 0.3333, 0.529], ["N", 0.8333, 0.6667, 0.529], ["N", 0.8333, 0.1667, 0.529], ["Ga", 0.0, 0.5, 0.4873], ["Ga", 0.1667, 0.8333, 0.4873], ["Ga", 0.0, 0.0, 0.4873], ["Ga", 0.1667, 0.3333, 0.4873], ["Ga", 0.3333, 0.6667, 0.4873], ["Ga", 0.3333, 0.1667, 0.4873], ["Ga", 0.5, 0.5, 0.4873], ["Ga", 0.6667, 0.8333, 0.4873], ["Ga", 0.5, 0.0, 0.4873], ["Ga", 0.6667, 0.3333, 0.4873], ["Ga", 0.8333, 0.6667, 0.4873], ["Ga", 0.8333, 0.1667, 0.4873], ["N", 0.1667, 0.6667, 0.4736], ["N", 0.3333, 1.0, 0.4736], ["N", 0.1667, 0.1667, 0.4736], ["N", 0.3333, 0.5, 0.4736], ["N", 0.5, 0.8333, 0.4736], ["N", 0.5, 0.3333, 0.4736], ["N", 0.6667, 0.6667, 0.4736], ["N", 0.8333, 1.0, 0.4736], ["N", 0.6667, 0.1667, 0.4736], ["N", 0.8333, 0.5, 0.4736], ["N", 0.0, 0.8333, 0.4736], ["N", 1.0, 0.3333, 0.4736], ["Ga", 0.1667, 0.6667, 0.4319], ["Ga", 0.3333, 1.0, 0.4319], ["Ga", 0.1667, 0.1667, 0.4319], ["Ga", 0.3333, 0.5, 0.4319], ["Ga", 0.5, 0.8333, 0.4319], ["Ga", 0.5, 0.3333, 0.4319], ["Ga", 0.6667, 0.6667, 0.4319], ["Ga", 0.8333, 1.0, 0.4319], ["Ga", 0.6667, 0.1667, 0.4319], ["Ga", 0.8333, 0.5, 0.4319], ["Ga", 0.0, 0.8333, 0.4319], ["Ga", 1.0, 0.3333, 0.4319], ["N", 0.0, 0.5, 0.4183], ["N", 0.1667, 0.8333, 0.4183], ["N", 0.0, 0.0, 0.4183], ["N", 0.1667, 0.3333, 0.4183], ["N", 0.3333, 0.6667, 0.4183], ["N", 0.3333, 0.1667, 0.4183], ["N", 0.5, 0.5, 0.4183], ["N", 0.6667, 0.8333, 0.4183], ["N", 0.5, 0.0, 0.4183], ["N", 0.6667, 0.3333, 0.4183], ["N", 0.8333, 0.6667, 0.4183], ["N", 0.8333, 0.1667, 0.4183], ["Ga", 0.0, 0.5, 0.3766], ["Ga", 0.1667, 0.8333, 0.3766], ["Ga", 0.0, 0.0, 0.3766], ["Ga", 0.1667, 0.3333, 0.3766], ["Ga", 0.3333, 0.6667, 0.3766], ["Ga", 0.3333, 0.1667, 0.3766], ["Ga", 0.5, 0.5, 0.3766], ["Ga", 0.6667, 0.8333, 0.3766], ["Ga", 0.5, 0.0, 0.3766], ["Ga", 0.6667, 0.3333, 0.3766], ["Ga", 0.8333, 0.6667, 0.3766], ["Ga", 0.8333, 0.1667, 0.3766], ["N", 0.1667, 0.6667, 0.3629], ["N", 0.3333, 1.0, 0.3629], ["N", 0.1667, 0.1667, 0.3629], ["N", 0.3333, 0.5, 0.3629], ["N", 0.5, 0.8333, 0.3629], ["N", 0.5, 0.3333, 0.3629], ["N", 0.6667, 0.6667, 0.3629], ["N", 0.8333, 1.0, 0.3629], ["N", 0.6667, 0.1667, 0.3629], ["N", 0.8333, 0.5, 0.3629], ["N", 0.0, 0.8333, 0.3629], ["N", 1.0, 0.3333, 0.3629], ["H", 0.3333, 1.0, 0.3412], ["H", 0.1667, 0.1667, 0.3412], ["H", 0.3333, 0.5, 0.3412], ["H", 0.5, 0.8333, 0.3412], ["H", 0.6667, 0.6667, 0.3412], ["H", 0.6667, 0.1667, 0.3412], ["H", 0.8333, 0.5, 0.3412], ["H", 0.0, 0.8333, 0.3412], ["H", 1.0, 0.3333, 0.3412], ["Ga", 0.0017, 0.5078, 0.9975], ["Ga", 0.1642, 0.8324, 0.9986], ["Ga", 0.9966, 0.9979, 0.0001], ["Ga", 0.1633, 0.3358, 0.0011], ["Ga", 0.3397, 0.6676, 0.9998], ["Ga", 0.3332, 0.165, 0.0084], ["Ga", 0.4922, 0.4908, 0.0052], ["Ga", 0.6688, 0.8428, 0.0014], ["Ga", 0.502, 0.0015, 0.9976], ["Ga", 0.671, 0.3342, 0.9968], ["Ga", 0.8215, 0.662, 0.9994], ["Ga", 0.8342, 0.1685, 0.9981], ["N", 0.1714, 0.6692, 0.0127], ["N", 0.3326, 0.9976, 0.0133], ["N", 0.1671, 0.1679, 0.0141], ["N", 0.3313, 0.4986, 0.0148], ["N", 0.4997, 0.8375, 0.0142], ["N", 0.5027, 0.331, 0.0142], ["N", 0.6567, 0.6642, 0.0139], ["N", 0.8369, 0.0062, 0.0146], ["N", 0.6664, 0.1664, 0.0126], ["N", 0.8324, 0.501, 0.0129], ["N", 0.995, 0.8289, 0.0128], ["N", 0.9973, 0.3378, 0.0131], ["Ga", 0.1667, 0.6662, 0.0546], ["Ga", 0.3335, 0.9966, 0.0559], ["Ga", 0.1645, 0.1666, 0.0564], ["Ga", 0.3322, 0.5005, 0.0564], ["Ga", 0.4999, 0.8341, 0.0553], ["Ga", 0.5031, 0.3341, 0.0569], ["Ga", 0.6671, 0.6678, 0.0559], ["Ga", 0.834, 0.0018, 0.0556], ["Ga", 0.667, 0.1664, 0.0542], ["Ga", 0.8337, 0.4999, 0.0544], ["Ga", 0.9994, 0.8324, 0.0548], ["Ga", 0.9981, 0.334, 0.0547], ["N", 0.0, 0.5, 0.069], ["N", 0.1667, 0.8333, 0.069], ["N", 0.0, 0.0, 0.069], ["N", 0.1667, 0.3333, 0.069], ["N", 0.3333, 0.6667, 0.069], ["N", 0.3333, 0.1667, 0.069], ["N", 0.5, 0.5, 0.069], ["N", 0.6667, 0.8333, 0.069], ["N", 0.5, 0.0, 0.069], ["N", 0.6667, 0.3333, 0.069], ["N", 0.8333, 0.6667, 0.069], ["N", 0.8333, 0.1667, 0.069], ["Ga", 0.0, 0.5, 0.1107], ["Ga", 0.1667, 0.8333, 0.1107], ["Ga", 0.0, 0.0, 0.1107], ["Ga", 0.1667, 0.3333, 0.1107], ["Ga", 0.3333, 0.6667, 0.1107], ["Ga", 0.3333, 0.1667, 0.1107], ["Ga", 0.5, 0.5, 0.1107], ["Ga", 0.6667, 0.8333, 0.1107], ["Ga", 0.5, 0.0, 0.1107], ["Ga", 0.6667, 0.3333, 0.1107], ["Ga", 0.8333, 0.6667, 0.1107], ["Ga", 0.8333, 0.1667, 0.1107], ["N", 0.1667, 0.6667, 0.1244], ["N", 0.3333, 1.0, 0.1244], ["N", 0.1667, 0.1667, 0.1244], ["N", 0.3333, 0.5, 0.1244], ["N", 0.5, 0.8333, 0.1244], ["N", 0.5, 0.3333, 0.1244], ["N", 0.6667, 0.6667, 0.1244], ["N", 0.8333, 1.0, 0.1244], ["N", 0.6667, 0.1667, 0.1244], ["N", 0.8333, 0.5, 0.1244], ["N", 0.0, 0.8333, 0.1244], ["N", 1.0, 0.3333, 0.1244], ["Ga", 0.1667, 0.6667, 0.1661], ["Ga", 0.3333, 1.0, 0.1661], ["Ga", 0.1667, 0.1667, 0.1661], ["Ga", 0.3333, 0.5, 0.1661], ["Ga", 0.5, 0.8333, 0.1661], ["Ga", 0.5, 0.3333, 0.1661], ["Ga", 0.6667, 0.6667, 0.1661], ["Ga", 0.8333, 1.0, 0.1661], ["Ga", 0.6667, 0.1667, 0.1661], ["Ga", 0.8333, 0.5, 0.1661], ["Ga", 0.0, 0.8333, 0.1661], ["Ga", 1.0, 0.3333, 0.1661], ["N", 0.0, 0.5, 0.1797], ["N", 0.1667, 0.8333, 0.1797], ["N", 0.0, 0.0, 0.1797], ["N", 0.1667, 0.3333, 0.1797], ["N", 0.3333, 0.6667, 0.1797], ["N", 0.3333, 0.1667, 0.1797], ["N", 0.5, 0.5, 0.1797], ["N", 0.6667, 0.8333, 0.1797], ["N", 0.5, 0.0, 0.1797], ["N", 0.6667, 0.3333, 0.1797], ["N", 0.8333, 0.6667, 0.1797], ["N", 0.8333, 0.1667, 0.1797], ["Ga", 0.0, 0.5, 0.2214], ["Ga", 0.1667, 0.8333, 0.2214], ["Ga", 0.0, 0.0, 0.2214], ["Ga", 0.1667, 0.3333, 0.2214], ["Ga", 0.3333, 0.6667, 0.2214], ["Ga", 0.3333, 0.1667, 0.2214], ["Ga", 0.5, 0.5, 0.2214], ["Ga", 0.6667, 0.8333, 0.2214], ["Ga", 0.5, 0.0, 0.2214], ["Ga", 0.6667, 0.3333, 0.2214], ["Ga", 0.8333, 0.6667, 0.2214], ["Ga", 0.8333, 0.1667, 0.2214], ["N", 0.1667, 0.6667, 0.2351], ["N", 0.3333, 1.0, 0.2351], ["N", 0.1667, 0.1667, 0.2351], ["N", 0.3333, 0.5, 0.2351], ["N", 0.5, 0.8333, 0.2351], ["N", 0.5, 0.3333, 0.2351], ["N", 0.6667, 0.6667, 0.2351], ["N", 0.8333, 1.0, 0.2351], ["N", 0.6667, 0.1667, 0.2351], ["N", 0.8333, 0.5, 0.2351], ["N", 0.0, 0.8333, 0.2351], ["N", 1.0, 0.3333, 0.2351], ["H", 0.3333, 1.0, 0.2568], ["H", 0.1667, 0.1667, 0.2568], ["H", 0.3333, 0.5, 0.2568], ["H", 0.5, 0.8333, 0.2568], ["H", 0.6667, 0.6667, 0.2568], ["H", 0.6667, 0.1667, 0.2568], ["H", 0.8333, 0.5, 0.2568], ["H", 0.0, 0.8333, 0.2568], ["H", 1.0, 0.3333, 0.2568], ["O", 0.1737, 0.8241, 0.6375], ["O", 0.0507, 0.5525, 0.8429], ["La", 0.172, 0.1591, 0.8636], ["Tb", 0.6878, 0.6572, 0.6674], ["O", 0.2004, 0.822, 0.8065], ["Tb", 0.4879, 0.3546, 0.9045], ["O", 0.443, 0.4114, 0.9461], ["Tb", 0.0826, 0.4032, 0.7297], ["O", 0.3506, 0.4176, 0.8769], ["O", 0.2951, 0.1552, 0.9038], ["O", 0.1796, 0.8445, 0.7013], ["Tb", 0.9731, 0.7473, 0.7232], ["O", 0.973, 0.3553, 0.7739], ["O", 0.0105, 0.4966, 0.6361], ["O", 0.6258, 0.321, 0.7596], ["O", 0.3816, 0.6672, 0.9616], ["O", 0.4732, 0.9903, 0.6387], ["O", 0.8433, 0.1531, 0.6431], ["O", 0.6861, 0.8548, 0.9632], ["Tb", 0.04, 0.8778, 0.792], ["O", 0.558, 0.9438, 0.7687], ["O", 0.6599, 0.3221, 0.959], ["O", 0.1686, 0.8349, 0.9592], ["O", 0.9401, 0.8621, 0.9131], ["O", 0.6747, 0.0118, 0.9018], ["La", 0.6084, 0.9701, 0.6721], ["O", 0.7962, 0.7799, 0.7868], ["Tb", 0.1666, 0.1353, 0.7296], ["Tb", 0.3747, 0.5301, 0.7812], ["Tb", 0.015, 0.3561, 0.9361], ["O", 0.6293, 0.9741, 0.8377], ["O", 0.878, 0.323, 0.9005], ["O", 0.0366, 0.1843, 0.9113], ["La", 0.0895, 0.5856, 0.792], ["O", 0.5128, 0.4909, 0.6934], ["O", 0.9895, 0.4829, 0.6973], ["O", 0.3659, 0.1937, 0.6371], ["Tb", 0.3392, 0.3512, 0.6634], ["Tb", 0.5071, 0.4769, 0.8418], ["O", 0.3704, 0.9128, 0.8583], ["O", 0.2314, 0.4378, 0.6945], ["Tb", 0.0681, 0.2373, 0.7989], ["Tb", 0.838, 0.4473, 0.8708], ["O", 0.3177, 0.1862, 0.6956], ["Tb", 0.708, 0.5636, 0.7672], ["La", 0.3285, 0.7972, 0.9339], ["O", 0.5064, 0.521, 0.6373], ["O", 0.6465, 0.745, 0.9067], ["Tb", 0.5238, 0.1352, 0.8544], ["Tb", 0.5387, 0.8188, 0.8756], ["Tb", 0.84, 0.1535, 0.8684], ["Tb", 0.66, 0.1695, 0.9321], ["Tb", 0.1386, 0.7699, 0.8561], ["Tb", 0.2231, 0.4986, 0.8541], ["Tb", 0.4272, 0.8827, 0.8103], ["Tb", 0.3074, 0.0129, 0.6645], ["Tb", 0.4228, 0.6168, 0.7129], ["O", 0.9862, 0.9308, 0.7439], ["Tb", 0.8209, 0.7513, 0.8763], ["O", 0.9168, 0.7917, 0.6814], ["La", 0.5817, 0.3291, 0.7123], ["O", 0.9943, 0.1676, 0.702], ["O", 0.7777, 0.6483, 0.9612], ["O", 0.7568, 0.5672, 0.7219], ["O", 0.8496, 0.0674, 0.7903], ["O", 0.4103, 0.2419, 0.8439], ["O", 0.8196, 0.6133, 0.6376], ["O", 0.6162, 0.7107, 0.8466], ["O", 0.3136, 0.6777, 0.8895], ["O", 0.3286, 0.6528, 0.8144], ["O", 0.8759, 0.977, 0.8625], ["La", 0.7411, 0.8907, 0.7484], ["O", 0.6006, 0.2454, 0.8947], ["O", 0.0151, 0.5343, 0.9583], ["O", 0.433, 0.8062, 0.7003], ["O", 0.2806, 0.3964, 0.8187], ["O", 0.1659, 0.3408, 0.9628], ["O", 0.0141, 0.016, 0.962], ["O", 0.9733, 0.8073, 0.8387], ["O", 0.676, 0.51, 0.8728], ["O", 0.1456, 0.0942, 0.8097], ["O", 0.7031, 0.8412, 0.6407], ["Tb", 0.3787, 0.2112, 0.7938], ["O", 0.7019, 0.8408, 0.6988], ["Tb", 0.1907, 0.1835, 0.94], ["Tb", 0.0134, 0.6607, 0.6625], ["O", 0.2872, 0.0672, 0.7569], ["O", 0.1749, 0.3452, 0.6362], ["O", 0.5141, 0.0904, 0.6993], ["O", 0.5249, 0.4523, 0.7957], ["Tb", 0.9664, 0.7096, 0.9371], ["La", 0.7175, 0.1931, 0.7882], ["La", 0.3731, 0.9235, 0.733], ["O", 0.7554, 0.2694, 0.8398], ["O", 0.9597, 0.6649, 0.7688], ["O", 0.0458, 0.2746, 0.8472], ["O", 0.054, 0.0188, 0.6375], ["O", 0.5552, 0.6451, 0.7517], ["Tb", 0.5722, 0.6429, 0.946], ["O", 0.8414, 0.1766, 0.9583], ["Tb", 0.9126, 0.9857, 0.6696], ["O", 0.2547, 0.593, 0.7502], ["Tb", 0.0223, 0.3468, 0.6645], ["Tb", 0.7695, 0.8941, 0.8222], ["Tb", 0.8386, 0.9726, 0.9296], ["O", 0.9774, 0.6567, 0.8919], ["O", 0.213, 0.3115, 0.7594], ["O", 0.4902, 0.9942, 0.9584], ["O", 0.4941, 0.109, 0.8066]]}, "structure_after_r2scan": {"lattice_angstrom": [[9.567, 5.524, 0.0], [-9.567, 5.524, 0.0], [0.0, 0.0, 46.919]], "sites_fractional": [["Ga", 0.0028, 0.4972, 0.5976], ["Ga", 0.1685, 0.8347, 0.5988], ["Ga", 0.0111, 0.003, 0.6001], ["Ga", 0.1677, 0.3323, 0.5978], ["Ga", 0.3365, 0.6669, 0.5915], ["Ga", 0.3372, 0.1712, 0.5988], ["Ga", 0.5058, 0.506, 0.5991], ["Ga", 0.6779, 0.8351, 0.6014], ["Ga", 0.4953, 0.9992, 0.5999], ["Ga", 0.6698, 0.3345, 0.5917], ["Ga", 0.8339, 0.6623, 0.5997], ["Ga", 0.8382, 0.1633, 0.6027], ["N", 0.1692, 0.6673, 0.5839], ["N", 0.3339, 0.0021, 0.5843], ["N", 0.1727, 0.17, 0.5838], ["N", 0.3364, 0.5002, 0.5837], ["N", 0.5069, 0.8359, 0.5861], ["N", 0.5046, 0.3383, 0.584], ["N", 0.6719, 0.6697, 0.5848], ["N", 0.8399, 0.0019, 0.586], ["N", 0.6692, 0.1643, 0.5865], ["N", 0.8378, 0.4994, 0.5834], ["N", 0.0001, 0.8303, 0.5851], ["N", 0.9982, 0.3286, 0.5847], ["Ga", 0.1657, 0.6672, 0.5422], ["Ga", 0.3329, 0.0004, 0.5432], ["Ga", 0.1669, 0.1664, 0.543], ["Ga", 0.3334, 0.4982, 0.5421], ["Ga", 0.5035, 0.8355, 0.5431], ["Ga", 0.4987, 0.3338, 0.5423], ["Ga", 0.6679, 0.6678, 0.5435], ["Ga", 0.835, 0.0006, 0.5443], ["Ga", 0.6679, 0.1647, 0.5433], ["Ga", 0.8351, 0.502, 0.542], ["Ga", 0.9995, 0.8333, 0.5437], ["Ga", 0.999, 0.3315, 0.5434], ["N", 0.0, 0.5, 0.529], ["N", 0.1667, 0.8333, 0.529], ["N", 0.0, 0.0, 0.529], ["N", 0.1667, 0.3333, 0.529], ["N", 0.3333, 0.6667, 0.529], ["N", 0.3333, 0.1667, 0.529], ["N", 0.5, 0.5, 0.529], ["N", 0.6667, 0.8333, 0.529], ["N", 0.5, 0.0, 0.529], ["N", 0.6667, 0.3333, 0.529], ["N", 0.8333, 0.6667, 0.529], ["N", 0.8333, 0.1667, 0.529], ["Ga", 0.0, 0.5, 0.4873], ["Ga", 0.1667, 0.8333, 0.4873], ["Ga", 0.0, 0.0, 0.4873], ["Ga", 0.1667, 0.3333, 0.4873], ["Ga", 0.3333, 0.6667, 0.4873], ["Ga", 0.3333, 0.1667, 0.4873], ["Ga", 0.5, 0.5, 0.4873], ["Ga", 0.6667, 0.8333, 0.4873], ["Ga", 0.5, 0.0, 0.4873], ["Ga", 0.6667, 0.3333, 0.4873], ["Ga", 0.8333, 0.6667, 0.4873], ["Ga", 0.8333, 0.1667, 0.4873], ["N", 0.1667, 0.6667, 0.4736], ["N", 0.3333, 1.0, 0.4736], ["N", 0.1667, 0.1667, 0.4736], ["N", 0.3333, 0.5, 0.4736], ["N", 0.5, 0.8333, 0.4736], ["N", 0.5, 0.3333, 0.4736], ["N", 0.6667, 0.6667, 0.4736], ["N", 0.8333, 1.0, 0.4736], ["N", 0.6667, 0.1667, 0.4736], ["N", 0.8333, 0.5, 0.4736], ["N", 0.0, 0.8333, 0.4736], ["N", 1.0, 0.3333, 0.4736], ["Ga", 0.1667, 0.6667, 0.4319], ["Ga", 0.3333, 1.0, 0.4319], ["Ga", 0.1667, 0.1667, 0.4319], ["Ga", 0.3333, 0.5, 0.4319], ["Ga", 0.5, 0.8333, 0.4319], ["Ga", 0.5, 0.3333, 0.4319], ["Ga", 0.6667, 0.6667, 0.4319], ["Ga", 0.8333, 1.0, 0.4319], ["Ga", 0.6667, 0.1667, 0.4319], ["Ga", 0.8333, 0.5, 0.4319], ["Ga", 0.0, 0.8333, 0.4319], ["Ga", 1.0, 0.3333, 0.4319], ["N", 0.0, 0.5, 0.4183], ["N", 0.1667, 0.8333, 0.4183], ["N", 0.0, 0.0, 0.4183], ["N", 0.1667, 0.3333, 0.4183], ["N", 0.3333, 0.6667, 0.4183], ["N", 0.3333, 0.1667, 0.4183], ["N", 0.5, 0.5, 0.4183], ["N", 0.6667, 0.8333, 0.4183], ["N", 0.5, 0.0, 0.4183], ["N", 0.6667, 0.3333, 0.4183], ["N", 0.8333, 0.6667, 0.4183], ["N", 0.8333, 0.1667, 0.4183], ["Ga", 0.0, 0.5, 0.3766], ["Ga", 0.1667, 0.8333, 0.3766], ["Ga", 0.0, 0.0, 0.3766], ["Ga", 0.1667, 0.3333, 0.3766], ["Ga", 0.3333, 0.6667, 0.3766], ["Ga", 0.3333, 0.1667, 0.3766], ["Ga", 0.5, 0.5, 0.3766], ["Ga", 0.6667, 0.8333, 0.3766], ["Ga", 0.5, 0.0, 0.3766], ["Ga", 0.6667, 0.3333, 0.3766], ["Ga", 0.8333, 0.6667, 0.3766], ["Ga", 0.8333, 0.1667, 0.3766], ["N", 0.1667, 0.6667, 0.3629], ["N", 0.3333, 1.0, 0.3629], ["N", 0.1667, 0.1667, 0.3629], ["N", 0.3333, 0.5, 0.3629], ["N", 0.5, 0.8333, 0.3629], ["N", 0.5, 0.3333, 0.3629], ["N", 0.6667, 0.6667, 0.3629], ["N", 0.8333, 1.0, 0.3629], ["N", 0.6667, 0.1667, 0.3629], ["N", 0.8333, 0.5, 0.3629], ["N", 0.0, 0.8333, 0.3629], ["N", 1.0, 0.3333, 0.3629], ["H", 0.3333, 1.0, 0.3412], ["H", 0.1667, 0.1667, 0.3412], ["H", 0.3333, 0.5, 0.3412], ["H", 0.5, 0.8333, 0.3412], ["H", 0.6667, 0.6667, 0.3412], ["H", 0.6667, 0.1667, 0.3412], ["H", 0.8333, 0.5, 0.3412], ["H", 0.0, 0.8333, 0.3412], ["H", 1.0, 0.3333, 0.3412], ["Ga", 0.9993, 0.5081, 0.9971], ["Ga", 0.1627, 0.8346, 0.9991], ["Ga", 0.9906, 0.994, 0.0016], ["Ga", 0.1659, 0.3321, 0.9999], ["Ga", 0.3349, 0.6666, 0.9996], ["Ga", 0.3328, 0.1659, 0.0085], ["Ga", 0.4887, 0.4868, 0.9988], ["Ga", 0.6669, 0.8436, 0.0017], ["Ga", 0.5, 0.0005, 0.9977], ["Ga", 0.6613, 0.3337, 0.9954], ["Ga", 0.8161, 0.6633, 0.9985], ["Ga", 0.8356, 0.1701, 0.9982], ["N", 0.1678, 0.6699, 0.0126], ["N", 0.3319, 0.9979, 0.0135], ["N", 0.163, 0.1628, 0.0145], ["N", 0.3301, 0.4977, 0.0138], ["N", 0.4963, 0.8365, 0.0142], ["N", 0.5006, 0.3318, 0.0146], ["N", 0.6529, 0.6645, 0.0132], ["N", 0.8333, 0.0069, 0.0152], ["N", 0.6661, 0.169, 0.0115], ["N", 0.8274, 0.4998, 0.0115], ["N", 0.9921, 0.8261, 0.0134], ["N", 0.0003, 0.3391, 0.0122], ["Ga", 0.1666, 0.6663, 0.0545], ["Ga", 0.3336, 0.9972, 0.0558], ["Ga", 0.1644, 0.1665, 0.0564], ["Ga", 0.3334, 0.5003, 0.055], ["Ga", 0.4993, 0.8339, 0.0552], ["Ga", 0.5032, 0.3358, 0.0561], ["Ga", 0.6649, 0.6663, 0.0548], ["Ga", 0.8329, 0.0015, 0.0559], ["Ga", 0.6669, 0.1674, 0.0537], ["Ga", 0.8327, 0.4998, 0.0537], ["Ga", 0.9985, 0.8311, 0.0549], ["Ga", 0.9994, 0.3346, 0.0542], ["N", 0.0, 0.5, 0.069], ["N", 0.1667, 0.8333, 0.069], ["N", 0.0, 0.0, 0.069], ["N", 0.1667, 0.3333, 0.069], ["N", 0.3333, 0.6667, 0.069], ["N", 0.3333, 0.1667, 0.069], ["N", 0.5, 0.5, 0.069], ["N", 0.6667, 0.8333, 0.069], ["N", 0.5, 0.0, 0.069], ["N", 0.6667, 0.3333, 0.069], ["N", 0.8333, 0.6667, 0.069], ["N", 0.8333, 0.1667, 0.069], ["Ga", 0.0, 0.5, 0.1107], ["Ga", 0.1667, 0.8333, 0.1107], ["Ga", 0.0, 0.0, 0.1107], ["Ga", 0.1667, 0.3333, 0.1107], ["Ga", 0.3333, 0.6667, 0.1107], ["Ga", 0.3333, 0.1667, 0.1107], ["Ga", 0.5, 0.5, 0.1107], ["Ga", 0.6667, 0.8333, 0.1107], ["Ga", 0.5, 0.0, 0.1107], ["Ga", 0.6667, 0.3333, 0.1107], ["Ga", 0.8333, 0.6667, 0.1107], ["Ga", 0.8333, 0.1667, 0.1107], ["N", 0.1667, 0.6667, 0.1244], ["N", 0.3333, 1.0, 0.1244], ["N", 0.1667, 0.1667, 0.1244], ["N", 0.3333, 0.5, 0.1244], ["N", 0.5, 0.8333, 0.1244], ["N", 0.5, 0.3333, 0.1244], ["N", 0.6667, 0.6667, 0.1244], ["N", 0.8333, 1.0, 0.1244], ["N", 0.6667, 0.1667, 0.1244], ["N", 0.8333, 0.5, 0.1244], ["N", 0.0, 0.8333, 0.1244], ["N", 1.0, 0.3333, 0.1244], ["Ga", 0.1667, 0.6667, 0.1661], ["Ga", 0.3333, 1.0, 0.1661], ["Ga", 0.1667, 0.1667, 0.1661], ["Ga", 0.3333, 0.5, 0.1661], ["Ga", 0.5, 0.8333, 0.1661], ["Ga", 0.5, 0.3333, 0.1661], ["Ga", 0.6667, 0.6667, 0.1661], ["Ga", 0.8333, 1.0, 0.1661], ["Ga", 0.6667, 0.1667, 0.1661], ["Ga", 0.8333, 0.5, 0.1661], ["Ga", 0.0, 0.8333, 0.1661], ["Ga", 1.0, 0.3333, 0.1661], ["N", 0.0, 0.5, 0.1797], ["N", 0.1667, 0.8333, 0.1797], ["N", 0.0, 0.0, 0.1797], ["N", 0.1667, 0.3333, 0.1797], ["N", 0.3333, 0.6667, 0.1797], ["N", 0.3333, 0.1667, 0.1797], ["N", 0.5, 0.5, 0.1797], ["N", 0.6667, 0.8333, 0.1797], ["N", 0.5, 0.0, 0.1797], ["N", 0.6667, 0.3333, 0.1797], ["N", 0.8333, 0.6667, 0.1797], ["N", 0.8333, 0.1667, 0.1797], ["Ga", 0.0, 0.5, 0.2214], ["Ga", 0.1667, 0.8333, 0.2214], ["Ga", 0.0, 0.0, 0.2214], ["Ga", 0.1667, 0.3333, 0.2214], ["Ga", 0.3333, 0.6667, 0.2214], ["Ga", 0.3333, 0.1667, 0.2214], ["Ga", 0.5, 0.5, 0.2214], ["Ga", 0.6667, 0.8333, 0.2214], ["Ga", 0.5, 0.0, 0.2214], ["Ga", 0.6667, 0.3333, 0.2214], ["Ga", 0.8333, 0.6667, 0.2214], ["Ga", 0.8333, 0.1667, 0.2214], ["N", 0.1667, 0.6667, 0.2351], ["N", 0.3333, 1.0, 0.2351], ["N", 0.1667, 0.1667, 0.2351], ["N", 0.3333, 0.5, 0.2351], ["N", 0.5, 0.8333, 0.2351], ["N", 0.5, 0.3333, 0.2351], ["N", 0.6667, 0.6667, 0.2351], ["N", 0.8333, 1.0, 0.2351], ["N", 0.6667, 0.1667, 0.2351], ["N", 0.8333, 0.5, 0.2351], ["N", 0.0, 0.8333, 0.2351], ["N", 1.0, 0.3333, 0.2351], ["H", 0.3333, 1.0, 0.2568], ["H", 0.1667, 0.1667, 0.2568], ["H", 0.3333, 0.5, 0.2568], ["H", 0.5, 0.8333, 0.2568], ["H", 0.6667, 0.6667, 0.2568], ["H", 0.6667, 0.1667, 0.2568], ["H", 0.8333, 0.5, 0.2568], ["H", 0.0, 0.8333, 0.2568], ["H", 1.0, 0.3333, 0.2568], ["O", 0.1725, 0.8259, 0.6374], ["O", 0.0431, 0.5569, 0.8438], ["La", 0.1828, 0.1798, 0.8651], ["Tb", 0.6833, 0.6604, 0.6683], ["O", 0.1913, 0.8219, 0.807], ["Tb", 0.5094, 0.3598, 0.9165], ["O", 0.4697, 0.4504, 0.96], ["Tb", 0.068, 0.3995, 0.7297], ["O", 0.3415, 0.419, 0.8799], ["O", 0.3165, 0.1671, 0.908], ["O", 0.1739, 0.8444, 0.701], ["Tb", 0.9669, 0.7487, 0.7234], ["O", 0.9637, 0.3546, 0.7745], ["O", 0.0063, 0.4992, 0.636], ["O", 0.5992, 0.3125, 0.7597], ["O", 0.364, 0.6718, 0.9605], ["O", 0.4729, 0.9906, 0.6383], ["O", 0.8406, 0.1538, 0.6428], ["O", 0.6733, 0.8694, 0.9634], ["Tb", 0.0432, 0.8895, 0.7899], ["O", 0.5501, 0.9499, 0.7686], ["O", 0.6304, 0.3215, 0.9568], ["O", 0.1684, 0.8522, 0.9595], ["O", 0.9723, 0.8945, 0.9124], ["O", 0.6581, 0.0161, 0.9016], ["La", 0.6045, 0.9703, 0.6726], ["O", 0.7939, 0.7852, 0.7855], ["Tb", 0.1602, 0.1386, 0.7304], ["Tb", 0.3715, 0.5302, 0.7837], ["Tb", 0.0339, 0.3605, 0.936], ["O", 0.6259, 0.9777, 0.837], ["O", 0.8828, 0.3238, 0.9021], ["O", 0.0307, 0.176, 0.911], ["La", 0.0817, 0.5856, 0.792], ["O", 0.505, 0.4939, 0.6942], ["O", 0.9828, 0.4834, 0.6973], ["O", 0.3641, 0.1961, 0.637], ["Tb", 0.3354, 0.3529, 0.6638], ["Tb", 0.5039, 0.4745, 0.8467], ["O", 0.3628, 0.9095, 0.8589], ["O", 0.2231, 0.4359, 0.6949], ["Tb", 0.0625, 0.2398, 0.8003], ["Tb", 0.8293, 0.4471, 0.874], ["O", 0.3103, 0.184, 0.6962], ["Tb", 0.7008, 0.5656, 0.7683], ["La", 0.3271, 0.8138, 0.9322], ["O", 0.504, 0.5218, 0.6373], ["O", 0.659, 0.7647, 0.907], ["Tb", 0.517, 0.135, 0.8565], ["Tb", 0.5388, 0.8239, 0.8748], ["Tb", 0.8338, 0.1574, 0.8679], ["Tb", 0.6694, 0.1737, 0.9331], ["Tb", 0.1265, 0.776, 0.8546], ["Tb", 0.2195, 0.5069, 0.8552], ["Tb", 0.4201, 0.8845, 0.8104], ["Tb", 0.3077, 0.015, 0.6647], ["Tb", 0.4115, 0.615, 0.7147], ["O", 0.9753, 0.9338, 0.7425], ["Tb", 0.8232, 0.7571, 0.8779], ["O", 0.913, 0.7945, 0.6811], ["La", 0.5761, 0.3318, 0.7125], ["O", 0.9869, 0.1736, 0.7034], ["O", 0.775, 0.6603, 0.9598], ["O", 0.7508, 0.5665, 0.7219], ["O", 0.8447, 0.0689, 0.7915], ["O", 0.4031, 0.2389, 0.8448], ["O", 0.8172, 0.6172, 0.6375], ["O", 0.6122, 0.7091, 0.8469], ["O", 0.3202, 0.6795, 0.8918], ["O", 0.319, 0.652, 0.8158], ["O", 0.8538, 0.9714, 0.8662], ["La", 0.7337, 0.8927, 0.7488], ["O", 0.6131, 0.26, 0.8962], ["O", 0.0131, 0.5332, 0.9578], ["O", 0.4291, 0.8084, 0.7013], ["O", 0.2799, 0.3954, 0.8222], ["O", 0.1662, 0.3051, 0.9617], ["O", 0.9738, 0.979, 0.9636], ["O", 0.9574, 0.8132, 0.838], ["O", 0.6683, 0.5149, 0.8803], ["O", 0.1388, 0.0973, 0.8122], ["O", 0.7002, 0.8431, 0.6406], ["Tb", 0.3736, 0.2162, 0.7949], ["O", 0.701, 0.8452, 0.6987], ["Tb", 0.153, 0.1226, 0.9388], ["Tb", 0.0109, 0.6646, 0.663], ["O", 0.257, 0.0477, 0.76], ["O", 0.1737, 0.3507, 0.636], ["O", 0.5093, 0.093, 0.6984], ["O", 0.5255, 0.4572, 0.799], ["Tb", 0.9664, 0.721, 0.9378], ["La", 0.7084, 0.1914, 0.7895], ["La", 0.3679, 0.9309, 0.733], ["O", 0.7469, 0.2741, 0.841], ["O", 0.9526, 0.6659, 0.7691], ["O", 0.0408, 0.279, 0.8478], ["O", 0.0508, 0.0217, 0.6376], ["O", 0.5495, 0.6442, 0.7531], ["Tb", 0.5605, 0.6654, 0.9457], ["O", 0.8495, 0.186, 0.9583], ["Tb", 0.9097, 0.989, 0.6705], ["O", 0.2461, 0.5865, 0.7513], ["Tb", 0.0177, 0.3486, 0.6645], ["Tb", 0.7735, 0.8928, 0.8231], ["Tb", 0.8284, 0.973, 0.9277], ["O", 0.9713, 0.6648, 0.8922], ["O", 0.2175, 0.311, 0.7621], ["O", 0.4899, 0.0017, 0.9584], ["O", 0.4867, 0.1105, 0.8083]]}, "definitions": "The barrier for holes is the channel's valence edge less the insulator's, and that for electrons is the insulator's conduction edge less the channel's. By our own rule, the glass's valence edge passes over one filled level for every 20 anions, which in oxides usually puts it 0.2 to 0.7 eV under the highest, and with nitrogen can put it further. Its conduction edge passes over up to as many empty levels that are spread over fewer than ten atoms.", "run_times": ["r²SCAN and HSE06 on the channel's crystal in our DFT code (4 atoms): 11 s on 16 vCPUs (Intel Xeon).", "melt, quench and vibrations of the glass with PET-MAD, 6 runs (100 atoms): 1,936 to 3,171 s each on 4 vCPUs (AMD EPYC).", "r²SCAN relaxation of the glass in our DFT code, 6 runs (100 atoms): 165 to 871 s each on 16 vCPUs (AMD EPYC, Intel Xeon).", "levels of the glass in our DFT code, once with HSE06 and twice with dielectric-dependent PBE0, 6 runs (100 atoms): 283 to 722 s each on 16 vCPUs (AMD EPYC, Intel Xeon).", "melt and quench of the insulator on the channel with PET-MAD, 10 runs (277 atoms): 1,294 to 1,531 s each on 16 vCPUs (AMD EPYC).", "r²SCAN relaxation of the stack in our DFT code, 10 runs (367 atoms): 445 to 1,188 s each on 16 vCPUs (AMD EPYC, Intel Xeon)."]}